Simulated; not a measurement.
{"formula": "PbTcO3", "space_group": "Fd-3m", "property": "magnetic ordering temperature, exchange couplings and magnons", "method": {"name": "r²SCAN linear response, with a classical Monte Carlo", "program": "The DFT code and UppASD 6.0.2"}, "notes": ["These values belong to the calculated collinear order, which may well not be the real one, and another order would have others.", "The spins are turned slightly, with all the electrons free to relax, and the energy is mapped on E = −Σ J e·e over pairs of unit vectors, so a positive J favours parallel spins.", "The model leaves out anisotropy, which can hold a collinear order against a small gain.", "The Curie–Weiss temperature is much rougher than an ordering temperature, and can have the wrong sign where couplings compete.", "A coupling's neighbours are the number of such pairs that an atom of its first site has, on average.", "The values leave out spin–orbit coupling.", "The remaining notes are on the crystal's structure and ground state.", "A real form can lie above another if it is made at high pressure or temperature. DFT can also misrank two forms, as r²SCAN puts rutile above anatase, and hcp Co above bcc.", "Without a U, r²SCAN can turn an insulating oxide or halide with moments into a metal.", "r²SCAN can give a metal moments that are too large, or that the real one lacks, and can choose the wrong order."], "caution": "Some of these results are doubtful; see the notes after them.", "structure": {"origin_choice": 2, "cell": {"a": 10.37}, "sites": [["Pb", "16c", 0, 0, 0], ["Tc", "16d", 0.5, 0.5, 0.5], ["O", "48f", 0.4291, 0.125, 0.125]], "relaxed_in": "r²SCAN", "starting_structure": "a calculated one from the Materials Project"}, "values": {"curie_temperature_K": null, "mean_field_temperature_K": null, "curie_weiss_temperature_K": 105, "model_keeps_the_order": false, "magnon_bandwidth_meV": null, "mean_spins_with_what_they_induce_μB": {"Tc": 2.5}, "chief_couplings": [{"pair": "Tc–Tc", "distance_Å": 3.67, "neighbours": 6, "J_meV": 11.1}, {"pair": "Tc–Tc", "distance_Å": 6.35, "neighbours": 12, "J_meV": 1.2}, {"pair": "Tc–Tc", "distance_Å": 7.33, "neighbours": 6, "J_meV": -11.0}, {"pair": "Tc–Tc", "distance_Å": 7.33, "neighbours": 6, "J_meV": 2.7}, {"pair": "Tc–Tc", "distance_Å": 9.7, "neighbours": 24, "J_meV": -0.24}]}, "ground_state": {"method": "r²SCAN", "program": "dft", "energy_above_hull_meV_per_atom": 35, "magnetic_order": "ferromagnetic"}, "notes_on_the_results": {"notes": ["An oxide or a halide without a gap is often a false metal, whose couplings can be far from the real crystal's.", "In this calculation it is a metal. The moment on O (0.14 μB) counts as induced, and not as a spin. Induced moments are by Hirshfeld's partitioning.", "All of one atom's couplings add up to: Tc +27.1 meV. The model fades them out between 12 and 24 Å, and each sum is of the faded ones, though the chief couplings are given whole.", "Cooled in UppASD, the model ends in a spiral or canted state, 28 meV per spin below this order. That gain is 67.3% of the cooled state's energy. In that state the Tc–Tc pairs at 3.67 Å that are parallel in this order have a mean cosine of 0.00, and the Tc–Tc pairs at 7.33 Å that are parallel in this order have a mean cosine of 0.00.", "In a classical Monte Carlo (UppASD) the cooled state orders at 219 K, against 321 K in mean field. Since that state isn't the collinear order that was calculated, neither of its temperatures is given as a value. Couplings from small turns may not hold so far from the calculated order, so they suggest only that turning some spins would lower it.", "The response is on a k-mesh of 343 points, with a smearing of 0.1 eV.", "A metal's distant couplings converge slowly. In our test on 142 metals of up to 16 atoms, by the force theorem, a k-mesh 1.5 times as fine, with the couplings faded out by 36 Å, changed the mean-field temperature by a median 1%. It changed those stiffnesses and magnon speeds that we would give as values by a median 3%, and one in ten by over 14%, and it reversed the order's stability against small turns in 9 of the metals.", "The remaining notes are on the crystal's structure and ground state.", "Another structure of this formula, one from our own calculations in space group Imma, lies 23 meV per atom below the crystal."]}, "run_times": {"this_property": ["r²SCAN single point (20 atoms, 4×4×4 k-mesh, spin-polarised, light settings): 12 s on 4 vCPUs (AMD EPYC).", "r²SCAN single point with exchange couplings (20 atoms, 7×7×7 k-mesh, spin-polarised): 13 min on 8 vCPUs (Intel Xeon).", "UppASD, classical Heisenberg Monte Carlo temperature scan with the model's ground state (4 spins and 1,564 couplings per cell, supercells of some thousands of spins): 6.2 min on 2 vCPUs (AMD EPYC).", "Together these used 1.9 vCPU-hours."]}}